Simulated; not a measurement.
{"step": "SiH3Cl* → SiH2Cl* + H*", "covered_by": "Me-amd*, 5 in the cell, or 3.2 a nm²", "abbreviations": {"Me-amd": "N,N'-dimethylacetamidinate, C4H9N2"}, "face": "CoSi(100)", "about": "Part of a network of reactions for the thermal atomic layer deposition of CoSi on itself. The slab was cut from the crystal at rev-vdW-DF2's lattice (a = 4.419 Å), and is 7.5 Å thick, with its lowest 50% of atoms held and Co and Si outermost. In rev-vdW-DF2 it had the lowest surface energy, by only 1 to 3%, of 29 endings of 6 low-index faces that aren't polar, each in its smallest cell, at chemical potentials midway between those of the film's equilibria with its two neighbouring solids. In rev-vdW-DF2's tests of this slab with Cl, CO and an adatom, a finer k-mesh than the energies' moved an energy of adsorption by up to 0.008 eV (0.5%), a wider cell (where the site was the same) by 0.005 eV (0.3%), and more held layers by 0.01 eV (0.7%), where the percentages are of those energies' mean size. The clean slab has no moment in rev-vdW-DF2, but r²SCAN+rVV10 has a magnetic state that is 20 meV an atom lower, which isn't used.", "method": "Plane-wave PAW DFT in our DFT code. rev-vdW-DF2 made the structures and vibrations, from starts that learned potentials proposed, and r²SCAN+rVV10, optB88-vdW and RPBE are single points on those structures. optB88-vdW is close kin to rev-vdW-DF2, so their agreement shows little. RPBE has no dispersion, so it binds large fragments too weakly, to the slab and to each other. A star marks what is adsorbed. Energies are electronic, with no zero-point energy unless they say so. PET-MAD ran with D3 dispersion. The slab is Co64Si64, with its lowest 64 atoms held, in a cell of 1.56 nm² by 25 Å, with a dipole correction. Its k-mesh is 2×2 shifted for structures and 2×2 shifted for energies, which are extrapolated from a Gaussian smearing of 0.2 eV. Each energy had a search for lower electronic states. rev-vdW-DF2's also tested for a magnet, and the other methods have spin only where it found one. In a bond or a structure the slab's atoms are marked (s) and the layer's (l), and z is from the slab's highest atom under the layer alone. Atoms count as bonded within 1.22 times the sum of their covalent radii plus 0.1 Å, and hollows of different stacking aren't told apart. Wavenumbers are with the slab held still, so by the reduced mass the stretch of a bond to one of its atoms is too low, by up to about half where that atom is much the lighter. The layer is held still too, so the stretch of a heavy atom's bond to one of its light atoms can be several times too low. The layer's copies are spectators, and whatever the equation names is added to them. Every structure has that same count, which stay whole on the slab but are arranged anew, and its energy is taken against the layer alone, as its own search arranged it, which needn't be the lowest way. What is added can squeeze the spectators into the rest of a small cell, which can cost more than on a wide face at this coverage. Only a metal atom that is added, bare or in a complex, may bond to spectators, and not if one of its ligands is their like. Any other bond to one counts as another species, and so as another step. Whether such a layer would form, or last at a process's temperature, isn't tested here. Each reactant and product is at its lowest found, in a cell of its own with the whole layer. But SiH3Cl* was sought by landing the free molecule, so a lower form may lie behind a barrier. A path may pass through such a form, and the values still count from the given one.", "the_layer_alone_in_rev-vdW-DF2": {"copies_by_their_bonds": {"N to 1 Co; N to 1 Si": 5}}, "search": "The learned potential PET-MAD began 18 scans and 40 guesses with the bonds half made, tried tops in 64 further arrangements of the spectators, and refined the lowest. DFT tried 3 of its lowest paths, and a lower one may exist. Moves between sites, of the spectators too, are taken to be faster than the step.", "known_errors": ["Against 15 barriers of small molecules on Ru, Rh, Ir and NiAl, derived from measurements (three are those of functionals that match molecular beams, one of them RPBE), the mean absolute error was 0.41 eV (46% of the mean size) in rev-vdW-DF2, 0.50 (55%) in r²SCAN+rVV10, 0.35 (39%) in optB88-vdW and 0.16 (18%) in RPBE. On average rev-vdW-DF2 put the 7 from the gas 0.56 eV (77%) too low, the 5 splittings on the surface 0.29 eV (31%) too low and the 3 recombinations 0.28 eV (22%) too high. In rev-vdW-DF2, 29 differences between them of over 0.2 eV (0.87 on average) were 58% off, and 86% had the right sign. So rev-vdW-DF2 missed our pass mark (0.2 eV and 25%, with differences under 50% off and 85% right in sign). RPBE met it. Trends between faces are barely tested. No measured case had a halogen, a precursor or a large ligand, or was on Mo or a silicide.", "That check is of clean faces. Among spectators only two values were checked, water's binding among O on Ru and CO's barrier to burning among O on Rh (with 0.44 of a layer, against the measured 0.5), and the mean absolute error was 0.18 eV (20% of the mean size) in rev-vdW-DF2, 0.33 (37%) in r²SCAN+rVV10, 0.18 (21%) in optB88-vdW and 0.27 (30%) in RPBE. These are too few for a pass.", "A lower arrangement may exist. A fragment that is no step's reactant has seldom had such a start.", "Of 161 random states and tops on covered faces, a search twice as long from another seed found one lower by over 0.1 eV for 29 (18%), by 1.12 eV at most, and only a higher one for 25. It found one for 1 of the 2 that had none.", "In 14 random cases with no spin in the narrower cells, VASP's r²SCAN+rVV10 gave the saddles' heights over their two ends within 0.008 eV of this program's on average (1.0% of their mean size), and 0.04 eV at worst."], "outcome": "The top is a saddle that was converged on DFT's forces, with a negative curvature along its mode. DFT relaxations from its two sides gave the structures before and after it. Those could stop at 0.05 eV/Å, so either may be a shelf and no true minimum.", "top_above_the_reactants_eV": {"covered": {"rev-vdW-DF2": 0.19, "r²SCAN+rVV10": 0.2, "optB88-vdW": 0.21, "RPBE": 0.25, "range": "0.06 eV, 28% of their mean size (0.02 eV without RPBE)"}, "clean": {"rev-vdW-DF2": 0.35, "r²SCAN+rVV10": 0.38, "optB88-vdW": 0.37, "RPBE": 0.35}}, "top_above_the_free_molecule_eV": {"covered": {"rev-vdW-DF2": -0.34, "r²SCAN+rVV10": -0.53, "optB88-vdW": -0.45, "RPBE": 1.06, "range": "1.59 eV, 267% of their mean size (0.19 eV without RPBE)", "signs": "differ, but only by RPBE's"}, "clean": {"rev-vdW-DF2": -1.22, "r²SCAN+rVV10": -1.4, "optB88-vdW": -1.12, "RPBE": -0.39}}, "top_above_the_products_eV": {"covered": {"rev-vdW-DF2": 0.81, "r²SCAN+rVV10": 0.85, "optB88-vdW": 0.74, "RPBE": 0.7, "range": "0.15 eV, 19% of their mean size (0.11 eV without RPBE)"}, "clean": {"rev-vdW-DF2": 0.52, "r²SCAN+rVV10": 0.63, "optB88-vdW": 0.41, "RPBE": 0.43}}, "reaction_energy_eV": {"covered": {"rev-vdW-DF2": -0.61, "r²SCAN+rVV10": -0.65, "optB88-vdW": -0.53, "RPBE": -0.45, "range": "0.20 eV, 36% of their mean size (0.12 eV without RPBE)", "signs": "agree"}, "clean": {"rev-vdW-DF2": -0.18, "r²SCAN+rVV10": -0.25, "optB88-vdW": -0.03, "RPBE": -0.08}}, "rise_of_the_top_from_the_clean_face_eV": {"rev-vdW-DF2": 0.88, "r²SCAN+rVV10": 0.87, "optB88-vdW": 0.67, "RPBE": 1.44, "range": "0.77 eV, 80% of their mean size (0.21 eV without RPBE)", "signs": "agree"}, "entrance": "PET-MAD pressed the molecule through the layer onto the slab and lifted it off in several ways, and DFT relaxed only the highest point of the lowest one or two, with the height of its centre held and springs that keep its bonds from stretching far, which can raise it. A point whose layer then moved by over 0.8 Å is passed over, so the easiest way in may be lower. It lay 5.5 Å from the slab, and at -0.22 eV against the free molecule in rev-vdW-DF2. So no clear barrier over the gas was seen, but the potential may hide one further in. The layer moved by up to 0.5 Å in that relaxation, so a point further in may lie higher.", "rates": {"about": "By transition-state theory, at kT/h over the highest in free energy of the top and the two sides, with no tunnelling, diffusion or count of equivalent paths. Where two fragments meet, a constant is per site, and is to be multiplied by both coverages. The adsorbate's atoms vibrate harmonically on a rigid slab, with imaginary modes and those under 50 cm⁻¹ raised to that, which understates the entropy of what is loosely bound. They leave out the layer's own vibrations and the entropy of its arrangements.", "°C": [200, 300, 400], "forward": {"rev-vdW-DF2_zero_point_change_to_the_top_eV": -0.07, "rev-vdW-DF2_prefactor_over_the_top_at_300_°C_per_s": "1.2e+13", "log10_rate_constant_per_s": {"rev-vdW-DF2": [11.7, 12.0, 12.3], "r²SCAN+rVV10": [11.7, 12.0, 12.2], "optB88-vdW": [11.5, 11.9, 12.1], "RPBE": [11.1, 11.5, 11.8], "range": [0.6, 0.5, 0.5], "range_without_RPBE": [0.2, 0.1, 0.2]}}, "backward": {"rev-vdW-DF2_zero_point_change_to_the_top_eV": -0.03, "rev-vdW-DF2_prefactor_over_the_top_at_300_°C_per_s": "1.5e+13", "log10_rate_constant_per_s": {"rev-vdW-DF2": [4.9, 6.4, 7.4], "r²SCAN+rVV10": [4.4, 6.0, 7.1], "optB88-vdW": [5.6, 6.9, 7.9], "RPBE": [6.0, 7.3, 8.2], "range": [1.6, 1.3, 1.1], "range_without_RPBE": [1.2, 0.9, 0.8]}}, "from_the_gas": {"about": "Of an ideal gas that is trapped at every collision, and then either leaves or takes this step, on 15 sites a nm². It assumes a free way to where the path begins, which may be a ready hole in the layer, so the real chance may be orders of magnitude lower.", "collisions_per_site_and_s_at_10_Pa": [9900.0, 9000.0, 8300.0], "log10_chance_per_collision_if_the_way_in_is_free": {"rev-vdW-DF2": [-0.4, -0.7, -1.0], "r²SCAN+rVV10": [0.0, 0.0, -0.1], "optB88-vdW": [0.0, -0.2, -0.4], "RPBE": [-15.0, -12.9, -11.4], "range": [15.0, 12.9, 11.3], "range_without_RPBE": [0.4, 0.7, 0.9]}}}, "in_rev-vdW-DF2": {"apart": {"SiH3Cl*": "Si to 1 Co and 1 Si; H to 1 Co", "H*": "H to 1 Co", "SiH2Cl*": "Si to 1 Co"}, "along_the_path": {"before": {"eV_against_the_top_on_the_structures_mesh": -0.19, "parting_Si1–H3_Å": 1.79, "bonded": "Si to 1 Co and 1 Si; H to 1 Co"}, "top": {"eV_against_the_top_on_the_structures_mesh": 0.0, "parting_Si1–H3_Å": 2.58, "bonded": "Si to 1 Co; H to 1 Co"}, "after": {"eV_against_the_top_on_the_structures_mesh": -0.07, "parting_Si1–H3_Å": 2.95, "bonded": "Si to 1 Co; H to 2 Co"}}, "at_the_top": {"bonds_to_the_slab_Å": {"Si1–Co(s)": [2.25], "H3–Co(s)": [1.53]}, "own_bonds_Å": {"Si1–H2": 1.5, "Si1–H4": 1.5, "Si1–Cl5": 2.2}, "bader_charge_e": -0.42, "bader_charges_e": {"Si1": 1.86, "H2": -0.66, "H3": -0.2, "H4": -0.66, "Cl5": -0.77}, "work_function_eV": {"the_layer_alone": 2.56, "with_it": 2.98}, "wavenumbers_cm-1": "445i 44 116 132 202 280 368 391 488 701 808 951 1784 2072 2112", "to_the_nearest_spectators_Å": ["H2–H(l) 1.90", "Cl5–H(l) 2.58", "Cl5–H(l) 2.82"], "structure_Å": "Si1 0.00 0.00 2.02; H2 -0.17 1.17 2.94; H3 2.12 0.59 0.66; H4 -1.36 -0.63 2.16; Cl5 1.11 -1.27 3.42; Co(s) 0.79 0.31 -0.06; H(l) 0.72 2.85 3.02; H(l) 2.97 0.45 2.92; H(l) -1.42 -2.52 3.56"}}, "notes": ["Some of the clean face's values are from a cell of another width.", "In RPBE the reactant lies above the free molecule at this structure, so barriers and rates from that state mean little there."], "doubts": ["Some of these results are doubtful; see the notes after them."], "notes_on_the_results": {"doubts": ["SiH3Cl*, with the layer, moves an atom of the slab by about 1.05 Å, so it doesn't simply lie on the face as that was cut.", "On PET-MAD 13 of 56 starts of SiH3Cl* broke up, so it may split where it reaches the slab, as most of those starts put it in a ready hole in the layer. Its state is only the lowest that stayed whole.", "On PET-MAD 18 of 40 starts of SiH3Cl* on the clean face broke up, so it may split as it lands. Its state is only the lowest that stayed whole.", "The top, with the layer, moves an atom of the slab by about 1.06 Å, so it doesn't simply lie on the face as that was cut."]}, "run_times": ["a search for a fragment's layers with the learned potential PET-MAD (248 atoms): 10,028 s on 16 vCPUs (AMD EPYC).", "anneals by molecular dynamics, and relaxations with a learned potential, and not DFT (203 atoms): 44 s on one shared H100.", "relaxations with a learned potential, and not DFT (203 atoms): 2 s on one shared H100.", "rev-vdW-DF2 relaxation of a slab in our DFT code, 5 runs (203 atoms): 220 to 829 s each on 16 vCPUs (AMD EPYC).", "rev-vdW-DF2 single point on a slab in our DFT code, with a search for lower electronic states, 4 runs (203 to 208 atoms): 195 to 4,784 s each on 16 vCPUs (AMD EPYC, Intel Xeon).", "a search for a fragment's poses with the learned potential PET-MAD (133 atoms): 544 s on 16 vCPUs (AMD EPYC).", "a search for a step's saddles with the learned potential PET-MAD, 2 runs (133 to 208 atoms): 1,229 to 4,215 s each on 16 vCPUs (AMD EPYC).", "a search for a fragment's poses among spectators with the learned potential PET-MAD (208 atoms): 3,528 s on 16 vCPUs (Intel Xeon).", "rev-vdW-DF2 search for a saddle and its ends in our DFT code, with the learned potential PET-MAD choosing the steps (208 atoms): 1,706 s on 16 vCPUs (AMD EPYC).", "r²SCAN+rVV10 single point on a slab in our DFT code, with a search for lower electronic states, 2 runs (203 to 208 atoms): 297 to 494 s each on 16 vCPUs (AMD EPYC, Intel Xeon).", "optB88-vdW single point on a slab in our DFT code, with a search for lower electronic states, 2 runs (203 to 208 atoms): 55 to 78 s each on 16 vCPUs (AMD EPYC).", "RPBE single point on a slab in our DFT code, with a search for lower electronic states, 2 runs (203 to 208 atoms): 40 to 97 s each on 16 vCPUs (AMD EPYC, Intel Xeon).", "rev-vdW-DF2 force constants of an adsorbate by finite differences in our DFT code (208 atoms): 1,227 s on 16 vCPUs (Intel Xeon)."]}